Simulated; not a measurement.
{"series": "Wet etching of Si(OH)₂F–NHSiH₃, with 3 further water molecules", "what_changes": "the etchant", "about": "These values are gathered from the members' own records, and the series may have further members that aren't given here. A pair of members is compared in the methods that have both. The methods disagree on it if two put it in opposite orders, each by more than any stated margin, and it's otherwise too close to tell if one is within that margin. Signs are counted likewise. A percentage is null where the mean size is within the margin. Agreement between methods doesn't show that they're right.", "quantities": [{"quantity": "the free-energy barrier at 25 °C, in kJ/mol, as the largest rise from the separate reactants, their complex or an intermediate", "methods_and_checks": ["Each cluster is a free molecule, whose name gives the bond that breaks after a dash, or as atoms 1 and 2 of its SMILES, and one step's rate isn't a film's etch rate. The functionals' values are def2-TZVPD single points by PySCF 2.15.1, in SMD water unless another continuum is named, on B3LYP-D4's structures, which a learned potential proposed, and with B3LYP-D4's vibrations. Any CCSD(T) is Psi4 1.11's DLPNO, with MP2's correction to the basis limit and ωB97M-V's solvation. The separate reactants are the cluster alone, and the etchant with its waters, each at 1 mol/L but for water, which is pure. Every method's barrier is along the path whose top is the lowest found by ωB97M-V, though it may start from a minimum beside that path, and every method's highest free energy is on that same path, which needn't be the lowest by the other methods. These calculations missed their check against measurements. ωB97M-V's barriers are 13 kJ/mol (17%) off on average for molecules in water, and order 49 of 53 clearly different pairs rightly, but its differences are about as far off as the measured ones are large. Against films' etch rates it's 27 kJ/mol (30%) off for Si, Ge and their compounds, and 44 (54%) too low for metals' oxides. It orders only 24 of 35 clear pairs of films rightly, and wrongly makes nitride faster than silica in dilute HF, and Ge slower than Si in H₂O₂.", {"for": ["OH⁻", "H₃O⁺ (hydrolysis)", "water, helped by H₃PO₄", "water, helped by NH₃", "OH⁻ with N(CH₃)₄⁺"], "about": "Water's own path also runs in such a bath, so a barrier above water's doesn't mean that this etchant slows the step."}, {"for": ["two HF", "HF with H₃O⁺", "F⁻ with NH₄⁺", "HF₂⁻ with NH₄⁺", "HF with HCl", "HF with H₃PO₄", "H₃PO₄ with H₃O⁺", "OH⁻ with N(CH₃)₄⁺"], "about": "The etchant's parts start together, and the cost of bringing them together from a dilute bath is left out."}], "members": [{"member": "water", "note": "Associative.", "ωB97M-V": 59.4, "PBE0-D3(BJ)": 51.3, "r²SCAN-D4": 42.5, "LC-ωPBE-D3(BJ)": 54.5, "CCSD(T)": 69.9, "ωB97M-V in C-PCM": 65.4}, {"member": "OH⁻", "note": "Associative.", "ωB97M-V": 49.7, "PBE0-D3(BJ)": 54.8, "r²SCAN-D4": 49.8, "LC-ωPBE-D3(BJ)": 51.8, "CCSD(T)": 54.6, "ωB97M-V in C-PCM": 42.1}, {"member": "H₃O⁺ (hydrolysis)", "note": "Associative.", "ωB97M-V": 46.8, "PBE0-D3(BJ)": 51.1, "r²SCAN-D4": 46.4, "LC-ωPBE-D3(BJ)": 53.4, "CCSD(T)": 49.7, "ωB97M-V in C-PCM": 37.4}, {"member": "HF", "note": "Associative.", "ωB97M-V": 40.9, "PBE0-D3(BJ)": 41.6, "r²SCAN-D4": 33.2, "LC-ωPBE-D3(BJ)": 41.7, "CCSD(T)": 51.9, "ωB97M-V in C-PCM": 51.8}, {"member": "F⁻", "note": "Associative.", "ωB97M-V": 59.4, "PBE0-D3(BJ)": 52.7, "r²SCAN-D4": 45.0, "LC-ωPBE-D3(BJ)": 61.0, "CCSD(T)": 62.0, "ωB97M-V in C-PCM": 58.7}, {"member": "HF₂⁻", "note": "Associative.", "ωB97M-V": 45.6, "PBE0-D3(BJ)": 43.7, "r²SCAN-D4": 31.5, "LC-ωPBE-D3(BJ)": 50.7, "CCSD(T)": 59.8, "ωB97M-V in C-PCM": 41.5}, {"member": "two HF", "note": "Associative. Its zero leaves out the coming together of HF and HF from a dilute bath, whose free energy is +4 kJ/mol by ωB97M-V at 1 mol/L, from three waters round each.", "ωB97M-V": 39.7, "PBE0-D3(BJ)": 46.8, "r²SCAN-D4": 38.0, "LC-ωPBE-D3(BJ)": 45.1, "CCSD(T)": 45.6, "ωB97M-V in C-PCM": 45.6}, {"member": "H₂F₃⁻", "note": "Associative.", "ωB97M-V": 41.4, "PBE0-D3(BJ)": 50.3, "LC-ωPBE-D3(BJ)": 51.7, "ωB97M-V in C-PCM": 51.0}, {"member": "HF with H₃O⁺", "note": "Associative. Its zero leaves out the coming together of HF and H₃O⁺ from a dilute bath, whose free energy is +21 kJ/mol by ωB97M-V at 1 mol/L, from three waters round each.", "ωB97M-V": 37.6, "PBE0-D3(BJ)": 41.4, "r²SCAN-D4": 36.9, "LC-ωPBE-D3(BJ)": 41.4, "ωB97M-V in C-PCM": 35.8}, {"member": "F⁻ with NH₄⁺", "note": "Associative. Its zero leaves out the coming together of F⁻ and NH₄⁺ from a dilute bath, whose free energy is −6 kJ/mol by ωB97M-V at 1 mol/L, from three waters round each.", "ωB97M-V": 38.5, "PBE0-D3(BJ)": 37.3, "r²SCAN-D4": 31.9, "LC-ωPBE-D3(BJ)": 42.4, "ωB97M-V in C-PCM": 31.8}, {"member": "HF₂⁻ with NH₄⁺", "note": "Associative. Its zero leaves out the coming together of HF₂⁻ and NH₄⁺ from a dilute bath, whose free energy is +11 kJ/mol by ωB97M-V at 1 mol/L, from three waters round each.", "ωB97M-V": 42.2, "PBE0-D3(BJ)": 44.0, "r²SCAN-D4": 31.4, "LC-ωPBE-D3(BJ)": 45.8, "ωB97M-V in C-PCM": 51.4}, {"member": "HF with HCl", "note": "Associative. Its zero leaves out the coming together of Cl⁻, H₃O⁺ and HF from a dilute bath, whose free energy is +45 kJ/mol by ωB97M-V at 1 mol/L, from three waters round each.", "ωB97M-V": 29.9, "PBE0-D3(BJ)": 33.0, "r²SCAN-D4": 29.4, "LC-ωPBE-D3(BJ)": 34.1, "CCSD(T)": 32.2, "ωB97M-V in C-PCM": 29.8}, {"member": "HF with H₃PO₄", "note": "Associative. Its zero leaves out the coming together of HF and H₃PO₄ from a dilute bath, whose free energy is +3 kJ/mol by ωB97M-V at 1 mol/L, from three waters round each.", "ωB97M-V": 50.7, "PBE0-D3(BJ)": 48.9, "LC-ωPBE-D3(BJ)": 46.9, "ωB97M-V in C-PCM": 57.6}, {"member": "H₃PO₄", "note": "Associative.", "PBE0-D3(BJ)": 30.2, "r²SCAN-D4": 26.4, "LC-ωPBE-D3(BJ)": 30.9, "ωB97M-V in C-PCM": 34.2}, {"member": "H₂PO₄⁻", "note": "Associative.", "ωB97M-V": 39.0, "PBE0-D3(BJ)": 36.0, "r²SCAN-D4": 33.0, "LC-ωPBE-D3(BJ)": 30.9, "ωB97M-V in C-PCM": 48.1}, {"member": "H₃PO₄ with H₃O⁺", "note": "Associative. Its zero leaves out the coming together of H₃PO₄ and H₃O⁺ from a dilute bath, whose free energy is +10 kJ/mol by ωB97M-V at 1 mol/L, from three waters round each.", "ωB97M-V": 33.9, "PBE0-D3(BJ)": 32.0, "r²SCAN-D4": 32.5, "LC-ωPBE-D3(BJ)": 35.4, "ωB97M-V in C-PCM": 39.9}, {"member": "water, helped by H₃PO₄", "note": "Associative.", "ωB97M-V": 44.4, "PBE0-D3(BJ)": 37.7, "r²SCAN-D4": 32.0, "LC-ωPBE-D3(BJ)": 38.9, "ωB97M-V in C-PCM": 42.7}, {"member": "water, helped by NH₃", "note": "Associative. Its record lists a doubt.", "ωB97M-V": 36.4, "PBE0-D3(BJ)": 39.6, "r²SCAN-D4": 34.5, "LC-ωPBE-D3(BJ)": 40.9, "ωB97M-V in C-PCM": 38.4}, {"member": "OH⁻ with N(CH₃)₄⁺", "note": "Associative. Its zero leaves out the coming together of C₄H₁₂N⁺ and OH⁻ from a dilute bath, whose free energy is +6 kJ/mol by ωB97M-V at 1 mol/L, from three waters round each.", "ωB97M-V": 60.6, "PBE0-D3(BJ)": 65.0, "r²SCAN-D4": 58.4, "LC-ωPBE-D3(BJ)": 66.6, "ωB97M-V in C-PCM": 46.5}, {"member": "HO₂⁻, keeping its O–O bond", "note": "Associative.", "ωB97M-V": 37.8, "PBE0-D3(BJ)": 47.0, "r²SCAN-D4": 33.1, "LC-ωPBE-D3(BJ)": 44.6, "CCSD(T)": 41.9, "ωB97M-V in C-PCM": 35.6}]}, {"quantity": "the path's highest free energy above the separate reactants at 25 °C, in kJ/mol", "methods_and_checks": ["Each cluster is a free molecule, whose name gives the bond that breaks after a dash, or as atoms 1 and 2 of its SMILES, and one step's rate isn't a film's etch rate. The functionals' values are def2-TZVPD single points by PySCF 2.15.1, in SMD water unless another continuum is named, on B3LYP-D4's structures, which a learned potential proposed, and with B3LYP-D4's vibrations. Any CCSD(T) is Psi4 1.11's DLPNO, with MP2's correction to the basis limit and ωB97M-V's solvation. The separate reactants are the cluster alone, and the etchant with its waters, each at 1 mol/L but for water, which is pure. Every method's barrier is along the path whose top is the lowest found by ωB97M-V, though it may start from a minimum beside that path, and every method's highest free energy is on that same path, which needn't be the lowest by the other methods. These calculations missed their check against measurements. ωB97M-V's barriers are 13 kJ/mol (17%) off on average for molecules in water, and order 49 of 53 clearly different pairs rightly, but its differences are about as far off as the measured ones are large. Against films' etch rates it's 27 kJ/mol (30%) off for Si, Ge and their compounds, and 44 (54%) too low for metals' oxides. It orders only 24 of 35 clear pairs of films rightly, and wrongly makes nitride faster than silica in dilute HF, and Ge slower than Si in H₂O₂.", {"for": ["OH⁻", "H₃O⁺ (hydrolysis)", "water, helped by H₃PO₄", "water, helped by NH₃", "OH⁻ with N(CH₃)₄⁺"], "about": "Water's own path also runs in such a bath, so a barrier above water's doesn't mean that this etchant slows the step."}, {"for": ["two HF", "HF with H₃O⁺", "F⁻ with NH₄⁺", "HF₂⁻ with NH₄⁺", "HF with HCl", "HF with H₃PO₄", "H₃PO₄ with H₃O⁺", "OH⁻ with N(CH₃)₄⁺"], "about": "The etchant's parts start together, and the cost of bringing them together from a dilute bath is left out."}], "members": [{"member": "water", "ωB97M-V": 59.4, "PBE0-D3(BJ)": 51.3, "r²SCAN-D4": 42.5, "LC-ωPBE-D3(BJ)": 54.5, "CCSD(T)": 69.9, "ωB97M-V in C-PCM": 65.4}, {"member": "OH⁻", "ωB97M-V": 30.1, "PBE0-D3(BJ)": 32.6, "r²SCAN-D4": 24.7, "LC-ωPBE-D3(BJ)": 37.1, "CCSD(T)": 36.6, "ωB97M-V in C-PCM": 19.2}, {"member": "H₃O⁺ (hydrolysis)", "ωB97M-V": 46.8, "PBE0-D3(BJ)": 51.1, "r²SCAN-D4": 46.4, "LC-ωPBE-D3(BJ)": 53.4, "CCSD(T)": 49.7, "ωB97M-V in C-PCM": 37.4}, {"member": "HF", "ωB97M-V": 40.9, "PBE0-D3(BJ)": 41.6, "r²SCAN-D4": 33.2, "LC-ωPBE-D3(BJ)": 41.7, "CCSD(T)": 51.9, "ωB97M-V in C-PCM": 51.8}, {"member": "F⁻", "ωB97M-V": 58.1, "PBE0-D3(BJ)": 52.7, "r²SCAN-D4": 40.7, "LC-ωPBE-D3(BJ)": 61.0, "CCSD(T)": 62.0, "ωB97M-V in C-PCM": 52.6}, {"member": "HF₂⁻", "ωB97M-V": 45.6, "PBE0-D3(BJ)": 43.7, "r²SCAN-D4": 31.5, "LC-ωPBE-D3(BJ)": 50.7, "CCSD(T)": 59.8, "ωB97M-V in C-PCM": 41.5}, {"member": "two HF", "ωB97M-V": 39.7, "PBE0-D3(BJ)": 46.8, "r²SCAN-D4": 38.0, "LC-ωPBE-D3(BJ)": 45.1, "CCSD(T)": 45.6, "ωB97M-V in C-PCM": 45.6}, {"member": "H₂F₃⁻", "ωB97M-V": 41.4, "PBE0-D3(BJ)": 48.7, "LC-ωPBE-D3(BJ)": 51.7, "ωB97M-V in C-PCM": 51.0}, {"member": "HF with H₃O⁺", "ωB97M-V": 37.6, "PBE0-D3(BJ)": 41.4, "r²SCAN-D4": 36.9, "LC-ωPBE-D3(BJ)": 41.4, "ωB97M-V in C-PCM": 35.8}, {"member": "F⁻ with NH₄⁺", "ωB97M-V": 38.5, "PBE0-D3(BJ)": 37.3, "r²SCAN-D4": 31.9, "LC-ωPBE-D3(BJ)": 42.4, "ωB97M-V in C-PCM": 31.8}, {"member": "HF₂⁻ with NH₄⁺", "ωB97M-V": 42.2, "PBE0-D3(BJ)": 44.0, "r²SCAN-D4": 31.4, "LC-ωPBE-D3(BJ)": 45.8, "ωB97M-V in C-PCM": 51.4}, {"member": "HF with HCl", "ωB97M-V": 29.9, "PBE0-D3(BJ)": 33.0, "r²SCAN-D4": 29.4, "LC-ωPBE-D3(BJ)": 34.1, "CCSD(T)": 32.2, "ωB97M-V in C-PCM": 29.8}, {"member": "HF with H₃PO₄", "ωB97M-V": 50.7, "PBE0-D3(BJ)": 48.9, "LC-ωPBE-D3(BJ)": 46.9, "ωB97M-V in C-PCM": 57.6}, {"member": "H₃PO₄", "PBE0-D3(BJ)": 30.2, "r²SCAN-D4": 26.4, "LC-ωPBE-D3(BJ)": 30.9, "ωB97M-V in C-PCM": 34.2}, {"member": "H₂PO₄⁻", "ωB97M-V": 39.0, "PBE0-D3(BJ)": 28.2, "r²SCAN-D4": 24.4, "LC-ωPBE-D3(BJ)": 28.9, "ωB97M-V in C-PCM": 41.6}, {"member": "H₃PO₄ with H₃O⁺", "ωB97M-V": 33.9, "PBE0-D3(BJ)": 32.0, "r²SCAN-D4": 32.5, "LC-ωPBE-D3(BJ)": 35.4, "ωB97M-V in C-PCM": 39.9}, {"member": "water, helped by H₃PO₄", "ωB97M-V": 44.4, "PBE0-D3(BJ)": 37.7, "r²SCAN-D4": 32.0, "LC-ωPBE-D3(BJ)": 38.9, "ωB97M-V in C-PCM": 42.7}, {"member": "water, helped by NH₃", "ωB97M-V": 36.4, "PBE0-D3(BJ)": 39.6, "r²SCAN-D4": 32.6, "LC-ωPBE-D3(BJ)": 40.9, "ωB97M-V in C-PCM": 38.4}, {"member": "OH⁻ with N(CH₃)₄⁺", "ωB97M-V": 24.2, "PBE0-D3(BJ)": 27.1, "r²SCAN-D4": 20.2, "LC-ωPBE-D3(BJ)": 30.9, "ωB97M-V in C-PCM": 9.3}, {"member": "HO₂⁻, keeping its O–O bond", "ωB97M-V": 30.4, "PBE0-D3(BJ)": 34.5, "r²SCAN-D4": 20.4, "LC-ωPBE-D3(BJ)": 39.7, "CCSD(T)": 36.4, "ωB97M-V in C-PCM": 23.3}]}, {"quantity": "the free energy of the whole reaction with the neutral reagent, between separate molecules with no explicit water at 25 °C, in kJ/mol", "methods_and_checks": ["Each cluster is a free molecule, whose name gives the bond that breaks after a dash, or as atoms 1 and 2 of its SMILES, and one step's rate isn't a film's etch rate. The functionals' values are def2-TZVPD single points by PySCF 2.15.1, in SMD water unless another continuum is named, on B3LYP-D4's structures, which a learned potential proposed, and with B3LYP-D4's vibrations. Any CCSD(T) is Psi4 1.11's DLPNO, with MP2's correction to the basis limit and ωB97M-V's solvation. The separate reactants are the cluster alone, and the etchant with its waters, each at 1 mol/L but for water, which is pure.", "Against eight measured equilibria, ωB97M-V's net reactions are 28 kJ/mol (109%) too favourable for the four in which HF replaces a borate's OH, and 6 (47%) off on average for the rest.", {"for": ["HF"], "about": "Against the NBS tables (Wagman et al., J. Phys. Chem. Ref. Data 11, Suppl. 2, 1982), ωB97M-V in SMD hydrates a lone HF 14 kJ/mol (43%) too weakly, and a water 4 kJ/mol (16%) too strongly, which by itself makes the side with HF too high."}], "members": [{"member": "water", "ωB97M-V": -35.7, "PBE0-D3(BJ)": -33.5, "r²SCAN-D4": -38.8, "LC-ωPBE-D3(BJ)": -32.1, "CCSD(T)": -34.9, "ωB97M-V in C-PCM": -40.0}, {"member": "HF", "ωB97M-V": -64.5, "PBE0-D3(BJ)": -61.2, "r²SCAN-D4": -70.2, "LC-ωPBE-D3(BJ)": -59.4, "CCSD(T)": -65.1, "ωB97M-V in C-PCM": -66.2}, {"member": "H₃PO₄", "ωB97M-V": -22.2, "PBE0-D3(BJ)": -20.4, "r²SCAN-D4": -24.4, "LC-ωPBE-D3(BJ)": -20.7, "CCSD(T)": -23.2, "ωB97M-V in C-PCM": -25.5}], "agreement": {"margin": 4.0, "all methods": {"on_each_member's_sign": {"agree": 3, "disagree": 0}, "on_each_pair's_order": {"agree": 3, "disagree": 0}}, "PBE0-D3(BJ) against ωB97M-V": {"on_each_member's_sign": {"agree": 3, "disagree": 0}, "on_each_pair's_order": {"agree": 3, "disagree": 0}, "mean_difference": 2.43, "mean_absolute_difference_as_percent_of_the_mean_size": 6.0, "mean_absolute_difference_in_changes_between_members_as_percent_of_their_mean_size": 3.5}, "r²SCAN-D4 against ωB97M-V": {"on_each_member's_sign": {"agree": 3, "disagree": 0}, "on_each_pair's_order": {"agree": 3, "disagree": 0}, "mean_difference": -3.67, "mean_absolute_difference_as_percent_of_the_mean_size": 9.0, "mean_absolute_difference_in_changes_between_members_as_percent_of_their_mean_size": 8.3}, "LC-ωPBE-D3(BJ) against ωB97M-V": {"on_each_member's_sign": {"agree": 3, "disagree": 0}, "on_each_pair's_order": {"agree": 3, "disagree": 0}, "mean_difference": 3.4, "mean_absolute_difference_as_percent_of_the_mean_size": 8.3, "mean_absolute_difference_in_changes_between_members_as_percent_of_their_mean_size": 8.5}, "CCSD(T) against ωB97M-V": {"on_each_member's_sign": {"agree": 3, "disagree": 0}, "on_each_pair's_order": {"agree": 3, "disagree": 0}, "mean_difference": -0.267, "mean_absolute_difference_as_percent_of_the_mean_size": 2.0, "mean_absolute_difference_in_changes_between_members_as_percent_of_their_mean_size": 4.3}, "ωB97M-V in C-PCM against ωB97M-V": {"on_each_member's_sign": {"agree": 3, "disagree": 0}, "on_each_pair's_order": {"agree": 3, "disagree": 0}, "mean_difference": -3.1, "mean_absolute_difference_as_percent_of_the_mean_size": 7.6, "mean_absolute_difference_in_changes_between_members_as_percent_of_their_mean_size": 6.1}}}]}